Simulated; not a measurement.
{"formula": "Cu2ScTe3", "space_group": "C2/m", "property": "orbital make-up of the electronic states", "method": {"name": "r²SCAN+rVV10, with Löwdin's projections of the states", "program": "our DFT code", "known_error": "In our tests on 61 crystals, our DFT code and VASP agreed within 0.05 eV on a centre and 1 point on a share nine times in ten, but another choice of orbitals often changes a share by 10 to 60% of itself, and typically moves a centre by 0.1 eV, or by 0.3 for an early metal's d and 0.7 for a metal's p."}, "notes": ["Our DFT code projects the states on free atoms' orbitals, made orthogonal by Löwdin's method, and our own script averages over energy, so counts and shares are approximate.", "A shell's centre is the mean energy of the middle 80% of its filled states, over all its element's atoms, and its marks are the means around their 10% and 90% points. Its count includes its share of the bonds, so a formally empty shell has one too.", "Energies are from the Fermi level, and states are counted down to −12 eV, or −17 for Sc 3d, Te 5s and Te 5p. A shell may have gaps between its marks, so its centre is a mean and needn't be a level. Weight in a distant band can pull a mark far out, and the centre too.", "Densities of states are of both spins, and are converged to about 5%, except beside narrow peaks and in dips. Those at the Fermi level are averaged over about 0.1 eV, so beside a steep edge they take in its tail.", "The rest of the states lies in shells that aren't named, such as most elements' outer s, or in no orbital, as between the atoms. Most metals' empty p shells aren't projected on, so their neighbours' counts and shares take in part of that weight.", "The d shell of Sc is wide enough to take in part of the neighbours' states, so its weight in the filled states and at the Fermi level can be too high.", "These states are calculated without spin–orbit coupling, which would split Te 5p."], "values": {"filled_shells": {"Cu 3d": {"electrons_per_atom": 9.8, "centre_eV": -2.62, "lower_mark_eV": -3.7, "upper_mark_eV": -1.3}, "Sc 3d": {"electrons_per_atom": 1.8, "centre_eV": -2.09, "lower_mark_eV": null, "upper_mark_eV": -0.5}, "Te 5s": {"electrons_per_atom": 1.8, "centre_eV": -11.15, "lower_mark_eV": -11.9, "upper_mark_eV": -7.7}, "Te 5p": {"electrons_per_atom": 4.6, "centre_eV": -2.67, "lower_mark_eV": -4.8, "upper_mark_eV": -0.6}}, "states_at_the_fermi_level_per_eV_per_atom": 0.38, "mean_states_per_eV_per_atom_in_ranges_from_the_fermi_level": {"−1.5 to 0 eV": 0.88, "−0.3 to 0 eV": 0.5, "0 to 0.3 eV": 0.34, "0 to 1.5 eV": 0.14}, "shares_at_the_fermi_level_percent": {"Te 5p": 63, "Cu 3d": 20, "Sc 3d": 11, "Te 5s": 1, "the rest": 4}, "states_at_the_fermi_level_per_eV_per_atom_of_its_element": {"Cu 3d": 0.23, "Sc 3d": 0.25, "Te 5s": 0.008, "Te 5p": 0.48}}, "structure": {"cell": {"a": 20.52, "b": 3.982, "c": 7.3, "beta": 98.03}, "sites": [["Cu", "4i", 0.0461, 0, 0.1503], ["Cu", "4i", 0.2882, 0, 0.5788], ["Sc", "4i", 0.348, 0, 0.9561], ["Te", "4i", 0.0794, 0, 0.8232], ["Te", "4i", 0.251, 0, 0.2272], ["Te", "4i", 0.4147, 0, 0.6371]], "relaxed_in": "r²SCAN+rVV10", "starting_structure": "a calculated one from the Alexandria database"}, "ground_state": {"method": "r²SCAN+rVV10", "program": "our DFT code", "energy_above_hull_meV_per_atom": 9, "magnetic_order": "none"}, "notes_on_the_results": {"notes": ["Part of Sc 3d lies far down, among the s bands, which pull its lower mark down to −7.0 eV, so that isn't given as a value.", "Within 1.5 eV of the Fermi level the density of states, per eV and atom and averaged over about 0.1 eV, is highest (1.20) at −1.40 eV. Within 1.5 eV of the Fermi level it is lowest (0.003) at +1.10 eV."]}, "run_times": {"this_property": ["Our DFT code, r²SCAN+rVV10 single point with density of states (12 atoms, 405 k-points, 2,601-point k-mesh for the density of states): 2.5 min on 16 vCPUs (AMD EPYC)."]}}